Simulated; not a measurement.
{"formula": "Y6TeO12", "space_group": "R-3", "property": "point defect", "of": {"defect": "Te on Y's site"}, "method": {"name": "r²SCAN supercell at one k-point, searched from several starting structures in PBEsol, corrected for its size, and set against HSE06's band edges", "program": "VASP 6.6.1, with our DFT code for the band edges and the permittivity, and pydefect 0.10.1 for the correction", "known_error": "This sort of defect wasn't checked systematically, but donors' levels deeper than 0.1 eV were 0.4 eV from measured ones on average, and anion vacancies' 0.6 eV; formation energies were 0.5 eV off for Schottky and Frenkel pairs, nearly all in halides, and a like calculation of neutral oxygen vacancies was 0.8 eV off."}, "notes": ["Charges from +3 to +1 were calculated, in a supercell of 76 atoms whose images lie 9.8 Å apart. There, at one mean-value k-point, away from Γ, VASP relaxed eleven defect structures with PBEsol, and then, with r²SCAN, the best at each charge that the defect held. A relaxation stops, often at its first step in the second functional, once it is predicted to gain under 4 meV more in the first or 8 meV in the second, and that gain is counted. One that runs out of steps may have up to 50 meV left. The size correction (after Kumagai and Oba) uses a static permittivity of 13.5 to 14.3 by axis.", "The remaining notes are on the crystal's structure and ground state.", "The gap in r²SCAN is typically 20 to 30% too narrow, by our tests."], "caution": "Some of these results are doubtful; see the notes after them.", "values": {"host_band_gap_eV": 4.75, "stable_charges": [3, 2, 1, 0], "further_charges_may_be_stable": true, "transition_levels": [{"charges": "+3/+2", "above_valence_band_eV": 1.46, "below_conduction_band_eV": 3.29}, {"charges": "+2/+1", "above_valence_band_eV": 1.49, "below_conduction_band_eV": 3.25}, {"charges": "+1/0", "above_valence_band_eV": null, "below_conduction_band_eV": null}], "formation_energy_with_fermi_level_at_valence_band_top_eV": {"+3": -4.93, "+2": -3.47, "+1": -1.98, "0": null}, "formation_energy_with_fermi_level_in_mid_gap_eV": 0.39, "growth_for_these_energies": {"favours_the_defect": "most", "chemical_potentials_from_elements_at_0_K_eV": {"Te": 0.0, "Y": -7.21}, "in_equilibrium_with": ["elemental Te", "solid Y₂TeO₆ from the Materials Project"]}, "opposite_growth": {"chemical_potentials_from_elements_at_0_K_eV": {"Te": -3.25, "Y": -8.03}, "in_equilibrium_with": ["O₂ gas at 1000 K and 1 bar", "solid Y₂O₃ from the Materials Project"], "adds_to_formation_energy_eV": 2.43}, "unpaired_electrons": {"+3": 0, "+2": 1, "+1": 0}, "capture_of_a_carrier": {"charge_before": 2, "captures": "electron", "zero_phonon_line_eV": 3.26, "relaxation_energy_eV": 1.1, "mean_phonon_energy_meV": 69, "huang_rhys_factor": 15.9, "classical_barrier_to_nonradiative_capture_eV": 1.06, "emission_peak_if_radiative_eV": 2.16, "emission_width_at_300_K_eV": 0.7}}, "structure": {"cell": {"a": 9.784, "c": 9.333}, "sites": [["Y", "18f", 0.0415, 0.2532, 0.6441], ["Te", "3a", 0, 0, 0], ["O", "18f", 0.0318, 0.2241, 0.4011], ["O", "18f", 0.0408, 0.185, 0.8888]], "relaxed_in": "r²SCAN", "starting_structure": "a calculated one from the Materials Project"}, "ground_state": {"method": "r²SCAN", "program": "our DFT code", "energy_above_hull_meV_per_atom": 0, "magnetic_order": "none"}, "notes_on_the_results": {"notes": ["Aligned by the mean electrostatic potential, HSE06's valence-band top lies 0.77 eV below r²SCAN's, and its conduction-band bottom 0.33 eV above r²SCAN's, whose gap is 3.64 eV with the supercell's settings. These values leave out spin–orbit coupling, which hardly changes the ground state's gap. Unless it is said below, a deep level stays put while those edges move, so its depth changes by that edge's shift.", "The level (+1/0) isn't settled: at a charge of 0, its electron might trap itself in so polar a crystal, and no distortion that would trap it was calculated. It isn't known whether the defect can turn negative.", "At a charge of +3, it has 6 O at 1.90 to 2.19 Å, where Y had 7 O at 2.19 to 2.66 Å (of which 1 O is now 3.11 Å away). At a charge of +2, with one unpaired electron and 64% of the atoms' spin on one Te and two O, it has 5 O at 1.91 to 2.20 Å, where Y had 7 O at 2.19 to 2.66 Å (of which 2 O are now 2.67 to 2.96 Å away). At a charge of +1, it has 5 O at 1.95 to 2.29 Å, where Y had 7 O at 2.19 to 2.66 Å (of which 2 O are now 2.76 to 2.96 Å away).", "At a charge of +2 the defect can capture an electron from the conduction-band bottom, which frees 3.26 eV. The atoms then move, by 1.8 amu^½ Å in mass-weighted distance, and give 1.10 eV to phonons, so the emission peaks at 2.16 eV. Of that relaxation, 0.31 eV is the correction for the cell's size, mostly for the ions' polarisation beyond it. The motion and its forces are only those within the cell. By the forces that set off that motion, the phonons' mean energy is 69 meV, and so the Huang–Rhys factor is 16. That makes the band 0.65 eV wide at half its height in the cold, and 0.70 eV at 300 K. The two states' parabolas cross 1.1 eV up, which is the classical barrier to capture without light. Any error in HSE06's gap passes into these energies. Stiff modes rule the phonons' mean energy, so the Huang–Rhys factor is a lower bound. The electron is taken from its band's edge, though by this method it first traps itself in this crystal, by 1.07 eV, which would lower the zero-phonon line by as much. In our tests in GaN, this method's emission peaks were 0.15 to 0.9 eV too low.", "These further numbers aren't settled. With a calculated band mass of 0.85 free-electron masses, a hydrogen-like model would bind the electron at a charge of 0 by roughly 0.059 eV.", "These numbers aren't settled, and are only for information. With the Fermi level at the valence-band top, the formation energy came out at 2.71 eV or less at a charge of 0. A bound isn't a run's energy, but that of the next charge with a weakly bound carrier added.", "O₂ is taken as no richer than at 1000 K and 1 bar, and all else is at 0 K. With the Fermi level less than 1.98 eV above the valence-band top its energy is below zero, so it would form until it had pushed the Fermi level back.", "The charge +2 is stable by only 0.02 eV, which is within this method's error, so it may not be stable at all. Only the nearest neighbours are listed, so longer bonds may be left out. HSE06 often makes so wide a gap too narrow, by a few tenths of an eV or, in the widest, by over 2 eV, so levels may lie further from one edge or both than is given, and one just inside the true gap may be missed. The edges' error also passes into the formation energies of charged states, and of those with a shallow or localised carrier."]}, "run_times": {"this_property": ["Our DFT code, r²SCAN single point (19 atoms, 54 k-points): 10 s on 4 vCPUs (AMD EPYC).", "Our DFT code, HSE06 single point with band energies (19 atoms, 3×3×3 k-mesh, bands at 1 k-point): 40 s on 16 vCPUs (AMD EPYC).", "Our DFT code, r²SCAN single point with band energies (19 atoms, 100 k-points, bands at 4 k-points): 16 s on 4 vCPUs (AMD EPYC).", "Our DFT code, r²SCAN DFPT Γ-point phonons, permittivity and Born charges with their ground state (19 atoms, 54 k-points, further k-points of its own for the field's response): 41 s on 16 vCPUs (AMD EPYC).", "pydefect, finite-size charge corrections, 16 runs: 3 to 5 s each on 4 vCPUs (AMD EPYC), summing to 51 s.", "Its runs, timed or not, include those on the perfect crystal, and any on an element, but not those behind its hull of competing phases."]}}